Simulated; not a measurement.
{"formula": "La4CrOSe6", "space_group": "Pmn2_1", "property": "electric field gradients and quadrupole couplings", "method": {"name": "r²SCAN", "program": "dft", "known_error": "In our tests on 74 crystals, none a known magnet or with a U, 83 quadrupole couplings lay typically 10% from the measured ones, but small ones can be far off, and in four salts with nearly degenerate d orbitals Fe's Mössbauer splittings were mostly 1.6 to 3 times too large."}, "notes": ["The gradients are for atoms at rest. Vzz is the tensor's principal value of largest size. A coupling is the size of eQVzz/h, for the isotope's tabulated quadrupole moment Q (Stone, IAEA, INDC(NDS)-0833, 2021). A site's number counts its element's sites in the structure's order.", "The gradients are those of the magnetic state, whose order, uneven filling of the orbitals or slight distortion can give a site a gradient or an asymmetry that the structure's symmetry forbids. Where it makes a site's atoms differ, the largest is given. An NQR line leaves out the hyperfine field of that order, which would split it.", "The remaining notes are on the crystal's structure and ground state.", "r²SCAN can choose the wrong magnetic order, or give one to a crystal that really has none.", "r²SCAN puts the magnetic metals Cr, Fe and Co too low in energy beside many of their compounds, so this crystal's energy above the hull may be too high."], "caution": "Some of these results are doubtful; see the notes after them.", "structure": {"cell": {"a": 9.788, "b": 16.989, "c": 7.098}, "sites": [["La", "2a", 0, 0.0502, 0], ["La", "2a", 0, 0.4495, 0.4634], ["La", "2a", 0, 0.5866, 0.9187], ["La", "2a", 0, 0.921, 0.4522], ["La", "4b", 0.1994, 0.8485, 0.9951], ["La", "4b", 0.2033, 0.6485, 0.4712], ["Cr", "2a", 0, 0.2472, 0.1423], ["Cr", "2a", 0, 0.2482, 0.6432], ["O", "2a", 0, 0.5837, 0.5856], ["O", "2a", 0, 0.9167, 0.115], ["Se", "2a", 0, 0.1253, 0.4111], ["Se", "2a", 0, 0.3727, 0.8497], ["Se", "2a", 0, 0.7198, 0.1937], ["Se", "2a", 0, 0.7809, 0.7022], ["Se", "4b", 0.1815, 0.3101, 0.3654], ["Se", "4b", 0.1825, 0.1893, 0.8953], ["Se", "4b", 0.2037, 0.5147, 0.1763], ["Se", "4b", 0.2086, 0.985, 0.7184]], "relaxed_in": "r²SCAN", "starting_structure": "a guess, made by putting other elements into a known structure and scaling its cell"}, "values": {"sites": {"La1": {"Vzz_1e21_V_per_m2": -13.8, "asymmetry": 0.49, "Vzz_axis": "towards a neighbouring O", "isotope": "139La", "quadrupole_coupling_size_MHz": 68.9, "highest_NQR_line_MHz": 14.4}, "La2": {"Vzz_1e21_V_per_m2": -11.2, "asymmetry": 0.08, "Vzz_axis": "at 16° to its shortest bond (to O)", "isotope": "139La", "quadrupole_coupling_size_MHz": 55.9, "highest_NQR_line_MHz": 12.0}, "La3": {"Vzz_1e21_V_per_m2": -21.9, "asymmetry": 0.01, "Vzz_axis": "along c (towards a neighbouring O)", "isotope": "139La", "quadrupole_coupling_size_MHz": 109, "highest_NQR_line_MHz": 23.4}, "La4": {"Vzz_1e21_V_per_m2": -19.7, "asymmetry": 0.06, "Vzz_axis": "along c (towards a neighbouring O)", "isotope": "139La", "quadrupole_coupling_size_MHz": 97.9, "highest_NQR_line_MHz": 21.0}, "La5": {"Vzz_1e21_V_per_m2": -12.5, "asymmetry": 0.4, "Vzz_axis": "at 12° to its shortest bond (to O)", "isotope": "139La", "quadrupole_coupling_size_MHz": 62.2, "highest_NQR_line_MHz": 13.1}, "La6": {"Vzz_1e21_V_per_m2": -13.4, "asymmetry": 0.32, "Vzz_axis": "at 13° to its shortest bond (to O)", "isotope": "139La", "quadrupole_coupling_size_MHz": 66.7, "highest_NQR_line_MHz": 14.2}, "Cr1": {"Vzz_1e21_V_per_m2": -6.32, "asymmetry": 0.01, "isotope": "53Cr", "quadrupole_coupling_size_MHz": 22.9, "highest_NQR_line_MHz": 11.5}, "Cr2": {"Vzz_1e21_V_per_m2": 7.34, "asymmetry": 0.16, "isotope": "53Cr", "quadrupole_coupling_size_MHz": 26.6, "highest_NQR_line_MHz": 13.4}, "O1": {"Vzz_1e21_V_per_m2": 0.7, "asymmetry": 0.23, "isotope": "17O", "quadrupole_coupling_size_MHz": 0.432, "highest_NQR_line_MHz": 0.128}, "O2": {"Vzz_1e21_V_per_m2": 0.91, "asymmetry": 0.24, "isotope": "17O", "quadrupole_coupling_size_MHz": 0.565, "highest_NQR_line_MHz": 0.168}, "Se1": {"Vzz_1e21_V_per_m2": 9.96, "asymmetry": 0.93}, "Se2": {"Vzz_1e21_V_per_m2": 9.72, "asymmetry": 0.9}, "Se3": {"Vzz_1e21_V_per_m2": -2.72, "asymmetry": 0.59}, "Se4": {"Vzz_1e21_V_per_m2": 5.07, "asymmetry": 0.07}, "Se5": {"Vzz_1e21_V_per_m2": -10.7, "asymmetry": 0.37}, "Se6": {"Vzz_1e21_V_per_m2": -10.4, "asymmetry": 0.55}, "Se7": {"Vzz_1e21_V_per_m2": 3.54, "asymmetry": 0.51}, "Se8": {"Vzz_1e21_V_per_m2": 3.76, "asymmetry": 0.32}}}, "ground_state": {"method": "r²SCAN", "program": "dft", "energy_above_hull_meV_per_atom": 25, "magnetic_order": "antiferromagnetic"}, "notes_on_the_results": {"notes": ["Where the asymmetry is near 1, Vzz's sign and axis say little.", "The remaining notes are on the crystal's structure and ground state.", "The crystal's relaxation began in space group P6_3mc with 24 atoms in the primitive cell, and didn't keep that symmetry.", "Against the structure on which the magnetic orders were first compared, the lowest one's relaxation shifts atoms by up to 0.22 Å.", "Without a U, the gap in r²SCAN of a compound with moments on an open d shell can be several times too narrow."]}, "run_times": {"this_property": ["r²SCAN single point with electric field gradients (48 atoms, 36 k-points, spin-polarised): 5.5 min on 16 vCPUs (AMD EPYC)."]}}